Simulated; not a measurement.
{"formula": "HfS2", "space_group": "P6_3/mmc", "property": "point defect", "of": {"defect": "Sc on Hf's site"}, "method": {"name": "r²SCAN+rVV10 supercell at one k-point, searched from several starting structures in PBEsol, corrected for its size, and set against HSE06's band edges", "program": "VASP 6.6.1, with our DFT code for the band edges and the permittivity, and pydefect 0.10.1 for the correction", "known_error": "Twenty-four acceptors' levels were 0.26 eV from measured ones on average, and mostly too deep, and localised holes were up to 0.8 eV too deep; formation energies were 0.5 eV off for Schottky and Frenkel pairs, nearly all in halides, and a like calculation of neutral oxygen vacancies was 0.8 eV off."}, "notes": ["Charges from +1 to −1 were calculated, in a supercell of 54 atoms whose images lie 10.9 Å apart. There, at one mean-value k-point, away from Γ, VASP relaxed nine defect structures with PBEsol, and then, with r²SCAN+rVV10, the best at each charge that the defect held. A relaxation stops, often at its first step in the second functional, once it is predicted to gain under 4 meV more in the first or 8 meV in the second, and that gain is counted. One that runs out of steps may have up to 50 meV left. The size correction (after Kumagai and Oba) uses a static permittivity of 4 to 32 by axis.", "Where Sc has a partly filled d or f shell, its levels are less sure, since r²SCAN misplaces such a shell.", "Only the nearest neighbours are listed, so longer bonds may be left out.", "The remaining notes are on the crystal's structure and ground state.", "The gap in r²SCAN+rVV10 is typically 20 to 30% too narrow, by our tests."], "caution": "Some of these results are doubtful; see the notes after them.", "values": {"host_band_gap_eV": 1.88, "stable_charges": [0, -1], "further_charges_may_be_stable": true, "transition_levels": [{"charges": "0/-1", "above_valence_band_eV": 0.21, "below_conduction_band_eV": 1.67}], "formation_energy_with_fermi_level_at_valence_band_top_eV": {"+1": 1.78, "0": 1.34, "-1": 1.55}, "formation_energy_with_fermi_level_in_mid_gap_eV": 0.61, "growth_for_these_energies": {"favours_the_defect": "most", "chemical_potentials_from_elements_at_0_K_eV": {"Sc": -5.19, "Hf": -4.88}, "in_equilibrium_with": ["solid HfS₃ from the Materials Project", "solid Sc₂S₃ from the Materials Project"]}, "unpaired_electrons": {"0": 1, "-1": 0}}, "structure": {"cell": {"a": 3.63, "c": 12.9}, "sites": [["Hf", "2a", 0, 0, 0], ["S", "4f", "1/3", "2/3", 0.1114]], "relaxed_in": "r²SCAN+rVV10", "starting_structure": "a calculated one from the Alexandria database"}, "ground_state": {"method": "r²SCAN+rVV10", "program": "our DFT code", "energy_above_hull_meV_per_atom": 26, "magnetic_order": "none"}, "notes_on_the_results": {"notes": ["Aligned by the mean electrostatic potential, HSE06's valence-band top lies 0.31 eV below r²SCAN+rVV10's, and its conduction-band bottom 0.19 eV above r²SCAN+rVV10's, whose gap is 1.37 eV with the supercell's settings. These values leave out spin–orbit coupling, which narrows the ground state's gap by 0.03 eV. Unless it is said below, a deep level stays put while those edges move, so its depth changes by that edge's shift.", "At the level (0/−1) the hole is localised on and around one S (one with 2 Hf and 1 Sc neighbours), though it is at the point of spreading. Its energy is taken from the orbital that it empties, in the distorted cell with that orbital filled, since r²SCAN would spread it out, and moves with the valence-band top from r²SCAN to HSE06. In our tests holes that spread this far over their neighbours came out 0.2 to 0.3 eV too deep in a cell of the usual size. So this acceptor may really be shallow. It isn't known whether the defect can turn positive, since no starting structure put a second hole into the first one's distortion.", "At a charge of −1, it has 6 S at 2.57 Å, where Hf had 6 S at 2.54 Å. At a charge of 0 the defect has the localised hole. 20% of its orbital is on one S, with 16% on another S nearby. The first S's 2 bonds to Hf, of 2.51 Å, lengthen by between 0.03 and 0.06 Å, and its bond to Sc, of 2.56 Å, hardly changes.", "At a charge of +1 it or the atoms near it can rearrange, but the best such structure that was found misses being stable by 0.44 eV where it comes nearest: it has 6 S at 2.43 to 2.61 Å, where Hf had 6 S at 2.54 Å, and lies 0.4 Å off the site, and two S have formed a bond of 2.23 Å.", "The following capture's numbers are only for information, and aren't settled, since the carrier is loosely trapped, and in GaN such a one's emission came out 0.8 eV too low. At a charge of 0 the defect can capture an electron from the conduction-band bottom, which frees 1.67 eV. The atoms then move, by 2.4 amu^½ Å in mass-weighted distance, and give 0.40 eV to phonons, so the emission peaks at 1.27 eV. Of that relaxation, 0.23 eV is the correction for the cell's size, mostly for the ions' polarisation beyond it. The motion and its forces are only those within the cell. By the forces that set off that motion, the phonons' mean energy is 28 meV, and so the Huang–Rhys factor is 15. That makes the band 0.25 eV wide at half its height in the cold, and 0.36 eV at 300 K. The two states' parabolas cross 0.99 eV up, which is the classical barrier to capture without light. Any error in HSE06's gap passes into these energies.", "With the Fermi level less than 0.33 eV below the conduction-band bottom its energy is below zero, so it would form until it had pushed the Fermi level back.", "The remaining notes are on the crystal's structure and ground state.", "The crystal lies 26 meV per atom above another structure of this formula, in space group P-3m1."]}, "run_times": {"this_property": ["Our DFT code, r²SCAN single point, 2 runs (6 atoms): 3 s (98 k-points) and 3 s (300 k-points) on 4 vCPUs (AMD EPYC).", "Our DFT code, r²SCAN single point with band energies, 3 runs (6 atoms): from 4 s (98 k-points, bands at 35 k-points) to 8 s (192 k-points, bands at 4 k-points) on 4 vCPUs (AMD EPYC), summing to 17 s.", "Our DFT code, HSE06 single point with band energies (6 atoms, 192 k-points, bands at 1 k-point): 39 s on 16 vCPUs (AMD EPYC).", "Our DFT code, r²SCAN DFPT Γ-point phonons, permittivity and Born charges with their ground state (6 atoms, 192 k-points, 576-point k-mesh for the density and further k-points of its own for the field's response): 39 s on 16 vCPUs (AMD EPYC).", "pydefect, finite-size charge corrections, 14 runs: 2 to 3 s each on 4 vCPUs (Intel Xeon), summing to 35 s.", "Its runs, timed or not, include those on the perfect crystal, and any on an element, but not those behind its hull of competing phases."]}}